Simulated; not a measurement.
{"formula": "CeYS2", "space_group": "R-3m", "property": "relaxed structure and formation energy", "method": {"name": "r²SCAN", "program": "dft", "known_error": "On compounds other than oxides and halides in our tests, it missed measured formation enthalpies by 0.06 eV per atom and volumes by 1.6% on average. Its competing phases and elements may have used any of our builds. Put on one zero, their energies agreed within 0.13 meV per atom in nine of ten, but about one magnetic run in fifty ended in another state."}, "notes": ["A learned potential took the relaxation's first steps, and DFT finished it. No distortion of lower symmetry was looked for, except any that an order of spins or orbitals brings, so the crystal may be unstable against one.", "The hull is built from a list of measured and predicted phases of these elements, in the same method. Most of those were relaxed by a learned potential and then loosely by DFT, which in a few left the potential's cell as it was.", "In our tests the cohesive energies of 22 transition metals missed by 0.4 eV per atom on average, and a compound carries its elements' errors in proportion.", "The states at the Fermi level are averaged over about 0.1 eV.", "The formation energy is relative to fcc Ce, hcp Y (ferromagnetic in r²SCAN, unlike the real metal; the moments lower that metal by about 40 meV per Y atom) and orthorhombic S₈.", "Our list of phases has no other structure of this formula, so none was compared.", "r²SCAN leaves the 4f electron of trivalent Ce at the Fermi level, which can make an insulator a metal. A partly filled 4f shell has several states in r²SCAN, and a calculation can end in one that is up to 0.1 eV per atom above the lowest.", "r²SCAN can give a metal moments that are too large, or that the real one lacks, and can choose the wrong order.", "The moment on Ce is the spin alone, without the orbital moment, which opposes the spin and is usually larger."], "caution": "Some of these results are doubtful; see the notes after them.", "values": {"formation_energy_eV_per_atom": -2.317, "energy_above_hull_meV_per_atom": 0, "cohesive_energy_eV_per_atom": 5.82, "band_gap_eV": 0.0, "states_at_fermi_level_per_eV_per_atom": 0.64, "unenhanced_sommerfeld_coefficient_mJ_per_K2_per_mol_of_atoms": 1.51, "density_g_per_cm3": 5.37, "volume_Å3_per_atom": 22.66, "magnetic_order": "ferromagnetic", "kind_of_order_is_decided_in_this_method": false, "net_moment_μB_per_formula_unit": 1.22, "dimensions_of_bonding": 3, "is_polar": false, "nearest_neighbours_Å": {"Y–S": 2.77, "Ce–S": 2.9}, "neighbours": {"Ce": "6 S at 2.90 Å and 6 Ce at 3.97 Å [CeS₆ octahedron, angles 87 to 93°]", "Y": "6 S at 2.77 Å [YS₆ octahedron]", "S": "3 Y at 2.77 Å and 3 Ce at 2.90 Å"}, "shortest_distances_of_other_pairs_Å": {"Y–Y": 3.97}, "lowest_mixture_of_other_formulas": [{"formula": "Ce5Y3S8", "space_group": "R-3m", "share_of_atoms": 0.667, "formation_energy_eV_per_atom": -2.319, "structure_is_from": "Alexandria"}, {"formula": "CeY3S4", "space_group": "C2/m", "share_of_atoms": 0.333, "formation_energy_eV_per_atom": -2.286, "structure_is_by_analogy": true}], "energy_above_that_mixture_meV_per_atom": -9}, "structure": {"cell": {"a": 3.971, "c": 19.913}, "sites": [["Ce", "3a", 0, 0, 0], ["Y", "3b", 0, 0, 0.5], ["S", "6c", 0, 0, 0.2445]], "relaxed_in": "r²SCAN", "before_relaxation": {"source": "a calculated one from the Alexandria database", "space_group": "R-3m", "cell": {"a": 3.954, "c": 19.646}, "sites": [["Ce", "3a", 0, 0, 0], ["Y", "3b", 0, 0, 0.5], ["S", "6c", 0, 0, 0.2464]]}}, "notes_on_the_results": {"notes": ["Through its 6 S, Ce shares edges with 6 Ce and 6 Y, and corners with 6 Y. Through its 6 S, Y shares edges with 6 Ce and 6 Y, and corners with 6 Ce.", "The relaxed crystal is itself among the listed phases, one built by analogy with a form of SmYS₂.", "The magnetic order is undecided, since the lowest states are too close to rank with confidence.", "A distortion to a lower symmetry strains the crystal by up to 0.5%, which is averaged out in the structure that is given."]}, "run_times": {"relaxation_and_ground_state": ["The learned potential PET-MAD, first guess at the structure, which DFT may not use (4 atoms): 10 s on 4 vCPUs (Intel Xeon).", "r²SCAN single point, 17 runs (spin-polarised): from 14 s (4 atoms, 108 k-points) to 5.8 min (8 atoms, 200 k-points, light settings) on 4 vCPUs (Intel Xeon), summing to 27 min.", "r²SCAN single point, 5 runs (spin-polarised): from 63 s (16 atoms, 128 k-points, light settings) to 5.2 min (8 atoms, 1,568 k-points) on 16 vCPUs, summing to 14 min.", "r²SCAN relaxation (4 atoms, 500 k-points, spin-polarised, 6 steps): 1.7 min on 4 vCPUs (Intel Xeon).", "r²SCAN relaxation, 8 runs (spin-polarised): from 1.7 min (8 atoms, 240 k-points, 5 steps) to 22 min (16 atoms, 784 k-points, 4 steps) on 16 vCPUs, summing to 52 min.", "r²SCAN single point, 3 runs (light settings): from 8 s (4 atoms, 392 k-points) to 64 s (8 atoms, 100 k-points, spin-polarised) on 4 vCPUs (Intel Xeon), summing to 2.1 min.", "r²SCAN single point, 3 runs (spin-polarised, light settings): from 14 s to 52 s (both of those: 8 atoms, 250 k-points) on 16 vCPUs, summing to 94 s.", "r²SCAN relaxation, 2 runs (8 atoms, spin-polarised): 3.0 min (240 k-points, 6 steps) and 11 min (1,568 k-points, 5 steps) on 16 vCPUs (Intel Xeon).", "r²SCAN single point with band energies (4 atoms, 2,304 k-points, bands at 649 k-points, spin-polarised): 3.6 min on 16 vCPUs (Intel Xeon).", "Together these used 25 vCPU-hours."]}}